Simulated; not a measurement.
{"formula": "Mn5Al8", "space_group": "I-43m", "property": "Bader charges", "method": {"name": "r²SCAN, with Bader's analysis of the density", "program": "our DFT code", "known_error": "In our tests on over 100 crystals, our DFT code's and VASP's mean charges of an element differed by 0.01 e in the median, and by about 0.3 e at most, in perchlorates, where our DFT code's match a calculation with all the electrons."}, "notes": ["Sites are numbered by element in the order of the structure's list, and are given only where an element's atoms differ by 0.05 e or more.", "A Bader charge is not an oxidation state: in a salt it's usually smaller, and in an alloy it also counts how the atoms share the space.", "Our own script averages the atoms' charges, and gives any maximum of the density on a bond between two like atoms of a non-metal or metalloid to those atoms.", "Electrons between the atoms, as in an electride, count as an atom's unless the density has a maximum there.", "The remaining notes are on the crystal's structure and ground state.", "r²SCAN can give a metal moments that are too large, or that the real one lacks, and can choose the wrong order.", "r²SCAN's large moments on Mn made several metals' volumes over 5% too large in our tests."], "values": {"mean_charges_e": {"Mn": -0.57, "Al": 0.36}, "charges_of_unlike_sites_e": {"Mn1": -0.84, "Mn2": -0.39}, "mean_basin_volumes_Å3": {"Mn": 15.8, "Al": 13.2}}, "structure": {"cell": {"a": 9.038}, "sites": [["Mn", "8c", 0.1737, 0.1737, 0.1737], ["Mn", "12e", 0.3536, 0, 0], ["Al", "8c", 0.3926, 0.3926, 0.3926], ["Al", "24g", 0.1869, 0.1869, 0.4678]], "relaxed_in": "r²SCAN", "starting_structure": "a calculated one from the Alexandria database"}, "ground_state": {"method": "r²SCAN", "program": "our DFT code", "energy_above_hull_meV_per_atom": 11, "magnetic_order": "antiferromagnetic"}, "run_times": {"this_property": ["Our DFT code, r²SCAN single point with Bader charges (52 atoms, 128 k-points, spin-polarised): 1.8 min on 16 vCPUs (AMD EPYC)."]}}